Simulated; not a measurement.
{"formula": "CaSO4", "space_group": "Cmcm", "property": "quasiparticle band gap", "method": {"name": "G₀W₀ from r²SCAN, without phonons or spin–orbit coupling", "program": "dft", "known_error": "In our tests on 11 crystals to which it gave over 7 eV, G₀W₀ from r²SCAN missed the measured band gap by 0.45 eV on average and by up to 0.9, and was too wide in all five oxides and too narrow in three of four fluorides."}, "notes": ["Excitons absorb light below this gap: by some tens of meV in a covalent semiconductor, by up to several tenths of an eV in an oxide, and by 1 to 4 eV where molecular ions or separate groups, such as NO₂⁻ or VO₄³⁻, hold them.", "The DFT code gives the quasiparticle levels, and our own scripts extrapolate them in plane waves and k-points and interpolate them onto a denser mesh of k-points.", "Coordinates of k are in the reciprocal axes of the conventional cell."], "values": {"band_gap_eV": 9.71, "gap_type": "indirect", "valence_top_at": "zone-boundary point k = (1, 0, 0)", "conduction_bottom_at": "Γ", "least_direct_gap_eV": 10.24, "least_direct_gap_at": "Γ", "numerical_error_eV": 0.09, "quasiparticle_weight_at_valence_top": 0.81, "quasiparticle_weight_at_conduction_bottom": 0.87, "gap_between_the_same_states_in_r²SCAN_eV": 6.92, "gap_between_the_same_states_with_bare_exchange_eV": 17.0}, "structure": {"cell": {"a": 7.005, "b": 6.203, "c": 7.011}, "sites": [["Ca", "4c", 0, 0.1495, 0.25], ["S", "4c", 0, 0.6531, 0.25], ["O", "8f", 0, 0.2036, 0.5813], ["O", "8g", 0.1702, 0.512, 0.25]], "relaxed_in": "r²SCAN", "starting_structure": "a measured one from the Crystallography Open Database"}, "ground_state": {"method": "r²SCAN", "program": "dft", "energy_above_hull_meV_per_atom": 0, "band_gap_eV": 6.92, "magnetic_order": "none"}, "notes_on_the_results": {"notes": ["On 63 k-points, with the screening and the empty bands cut off at 100 eV, G₀W₀'s gap is an unconverged 9.16 eV. Extrapolating the mesh, from 24 and 63 points, changes that by 0.00 eV. Extrapolating the basis, by runs with harder PAW files and cutoffs of up to 260 eV on a coarser mesh, and by a remainder that is fitted to higher cutoffs in small cells, changes it by +0.56 eV. The numerical error is about ±0.09 eV, mostly from the basis.", "Leaving out phonons usually makes so wide a gap wider than the real one, but G₀W₀ itself can fall short here, and the two errors then partly cancel: against measured gaps with the phonons' narrowing removed, G₀W₀ from r²SCAN was 0.3 eV too narrow in MgO and 0.9 in LiF."]}, "run_times": {"this_property": ["G₀W₀@r²SCAN quasiparticle energies with their ground state, 5 runs (12 atoms): from 8 s (4 k-points, 386 bands, 100 eV screening cutoff) to 46 s (4 k-points, 1,490 bands, 260 eV screening cutoff) on 4 vCPUs (AMD EPYC), summing to 1.7 min.", "G₀W₀@r²SCAN quasiparticle energies with their ground state (12 atoms, 63 k-points, 386 bands, 100 eV screening cutoff): 17 s on 16 vCPUs (AMD EPYC).", "r²SCAN single point with band energies (12 atoms, 72 k-points, bands at 21 k-points): 8 s on 4 vCPUs (AMD EPYC).", "Together these used 12 vCPU-minutes."]}}